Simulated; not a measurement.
{"formula": "Al2S3", "space_group": "C2/m", "property": "Bader charges", "method": {"name": "r²SCAN, with Bader's analysis of the density", "program": "our DFT code", "known_error": "In our tests on over 100 crystals, our DFT code's and VASP's mean charges of an element differed by 0.01 e in the median, and by about 0.3 e at most, in perchlorates, where our DFT code's match a calculation with all the electrons."}, "notes": ["A Bader charge is not an oxidation state: in a salt it's usually smaller, and in an alloy it also counts how the atoms share the space.", "Our own script averages the atoms' charges, and gives any maximum of the density on a bond between two like atoms of a non-metal or metalloid to those atoms.", "The remaining notes are on the crystal's structure and ground state.", "The gap in r²SCAN is typically 20 to 30% too narrow, by our tests."], "caution": "The crystal's structure or ground state is in some doubt; see the notes after the results.", "structure": {"cell": {"a": 15.358, "b": 3.607, "c": 6.984, "beta": 102.96}, "sites": [["Al", "4i", 0.0874, 0, 0.2994], ["Al", "4i", 0.3389, 0, 0.1828], ["S", "4i", 0.1727, 0, 0.0652], ["S", "4i", 0.1734, 0, 0.6054], ["S", "4i", 0.4998, 0, 0.754]], "relaxed_in": "r²SCAN", "starting_structure": "a calculated one from the Open Quantum Materials Database"}, "values": {"mean_charges_e": {"Al": 2.36, "S": -1.57}, "mean_basin_volumes_Å3": {"Al": 5.0, "S": 28.1}}, "ground_state": {"method": "r²SCAN", "program": "our DFT code", "energy_above_hull_meV_per_atom": 28, "magnetic_order": "none"}, "notes_on_the_results": {"notes": ["The remaining notes are on the crystal's structure and ground state.", "The crystal lies 28 meV per atom above another structure of this formula, one from the Materials Project in space group I4_1/amd."]}, "run_times": {"this_property": ["Our DFT code, r²SCAN single point with Bader charges (10 atoms, 200 k-points): 20 s on 4 vCPUs (Intel Xeon)."]}}